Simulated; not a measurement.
{"formula": "CsVHP3O10", "space_group": "C2/c", "property": "orbital make-up of the electronic states", "method": {"name": "r²SCAN+U (U = 1 eV on V), with Löwdin's projections of the states", "program": "our DFT code", "known_error": "In our tests on eleven compounds of Cr to Ni, VASP's U, which acts on other orbitals than our DFT code's, gave the d states 1 to 9 points more of the valence edge, in one made the lowest empty state another band's, and moved the d states' centre up by up to 0.4 eV and the anion's p down by up to 0.6 in the five where those were compared, while another choice of orbitals often changes a share by 10 to 60% of itself."}, "notes": ["Our DFT code projects the states on free atoms' orbitals, made orthogonal by Löwdin's method, and our own script averages over energy, so counts and shares are approximate.", "A shell's centre is the mean energy of the middle 80% of its filled states, over all its element's atoms, and its marks are the means around their 10% and 90% points. Its count includes its share of the bonds, so a formally empty shell has one too.", "Energies are from the valence-band top, and states are counted down to −12 eV, or −17 for Cs 5p. A shell may have gaps between its marks, so its centre is a mean and needn't be a level. Weight in a distant band can pull a mark far out, and the centre too.", "The U lowers the filled states of the shell that it acts on and raises the empty ones, so these figures depend on its size.", "The shares of the highest filled and the lowest empty state are means over any states that are degenerate with them. Those within 0.3 eV can differ, since a flatter band nearby can outweigh that state.", "The rest of the states lies in shells that aren't named, such as most elements' outer s, or in no orbital, as between the atoms. Most metals' empty p shells aren't projected on, so their neighbours' counts and shares take in part of that weight.", "The empty d shell of Cs isn't projected on, so the other atoms' shares take in part of that weight.", "These states are calculated without spin–orbit coupling, which would split Cs 5p.", "The remaining notes are on the crystal's structure and ground state.", "In our tests on oxides, the gap in r²SCAN with a U missed measured ones by 0.5 eV on average, and was about as often too wide as too narrow.", "r²SCAN+U can choose the wrong magnetic order, or give one to a crystal that really has none."], "caution": "Some of these results are doubtful; see the notes after them.", "values": {"filled_shells": {"Cs 5p": {"electrons_per_atom": 6.0, "centre_eV": -7.18, "lower_mark_eV": -7.5, "upper_mark_eV": -6.0}, "V 3d": {"electrons_per_atom": 3.0, "centre_eV": -2.11, "lower_mark_eV": -6.9, "upper_mark_eV": 0.0}, "H 1s": {"electrons_per_atom": 0.4, "centre_eV": -9.15, "lower_mark_eV": -10.9, "upper_mark_eV": -6.4}, "P 3p": {"electrons_per_atom": 1.0, "centre_eV": -6.82, "lower_mark_eV": -10.0, "upper_mark_eV": -3.8}, "O 2p": {"electrons_per_atom": 4.9, "centre_eV": -4.47, "lower_mark_eV": -8.1, "upper_mark_eV": -2.3}}, "shares_within_0.3_eV_of_the_valence_band_top_percent": {"V 3d": 79, "O 2p": 17, "P 3p": 1, "the rest": 2}, "shares_within_0.3_eV_of_the_conduction_band_bottom_percent": {"V 3d": 85, "O 2p": 12, "P 3p": 2, "the rest": 2}, "shares_of_the_highest_filled_state_percent": {"V 3d": 77, "O 2p": 20, "P 3p": 1, "the rest": 2}, "shares_of_the_lowest_empty_state_percent": {"V 3d": 85, "O 2p": 11, "P 3p": 2, "the rest": 2}}, "structure": {"cell": {"a": 12.144, "b": 8.787, "c": 9.018, "beta": 110.63}, "sites": [["Cs", "4e", 0, 0.0599, 0.25], ["V", "4c", 0.25, 0.25, 0], ["H", "4d", 0.25, 0.25, 0.5], ["P", "4e", 0, 0.6247, 0.25], ["P", "8f", 0.2068, 0.4395, 0.301], ["O", "8f", 0.0718, 0.287, 0.8933], ["O", "8f", 0.0827, 0.4854, 0.6955], ["O", "8f", 0.1753, 0.3197, 0.401], ["O", "8f", 0.2138, 0.065, 0.1013], ["O", "8f", 0.2407, 0.125, 0.8139]], "relaxed_in": "r²SCAN+U (U = 1 eV on V)", "starting_structure": "a calculated one from the Materials Project"}, "ground_state": {"method": "r²SCAN+U", "program": "our DFT code", "energy_above_hull_meV_per_atom": 0, "magnetic_order": "antiferromagnetic"}, "notes_on_the_results": {"notes": ["What a shell has below the lowest energy that is counted, as in the 2s bands of N, O and F, is left out, so its count can be short. That limit may run through a band here, so the marks and centres of H 1s may depend on it.", "The highest energy at which Cs 5p holds most of the states is −7.06 eV, with no empty range between that and the next filled states.", "The remaining notes are on the crystal's structure and ground state.", "The electrons with a U may settle in several states, and this is the lowest that a search found in this cell."]}, "run_times": {"this_property": ["Our DFT code, r²SCAN+U single point with density of states (32 atoms, 48 k-points, 448-point k-mesh for the density of states, spin-polarised): 3.5 min on 16 vCPUs (AMD EPYC)."]}}